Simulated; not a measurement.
{"formula": "HfVGe", "space_group": "I4/mmm", "property": "surface energy and work function", "of": {"face": "(1 0 1)", "termination": "half a plane of V, with Hf at 0.64 Å beneath it as cut"}, "method": {"name": "r²SCAN on a slab", "program": "dft", "known_error": "In our r²SCAN tests on four faces of Fe and Ni, work functions were 0.25 to 1.0 eV too low, and Fe's mean surface energy matched measurement; other magnets' are untested."}, "notes": ["The slab was started in the crystal's magnetic order, and no other was tried at the face.", "The surface stress is rough: in our test on one face of a metal, it went from 0.8 to 1.9 N/m with the mesh and the thickness.", "The moments are sizes, for each element's outermost atoms, however deep those lie. Each is within a sphere whose radius is about 0.4 of its atom's shortest bond, so a change in that bond at the face changes the value by that alone.", "The cut leaves half of one plane on each side, and a face that ends in a whole plane can have very different values.", "The slab is bare and stoichiometric. A learned potential (PET-OMat) chose its cut and starting positions, from which r²SCAN relaxed it. A reconstruction may have been missed, and no other thickness was tried.", "The values leave out spin–orbit coupling."], "caution": "The crystal's structure or ground state is in some doubt; see the notes after the results.", "values": {"surface_energy_J_per_m2": 2.61, "work_function_eV": 3.46, "tensile_surface_stress_averaged_over_directions_N_per_m": 0.7, "outer_atoms_move_out_from_slab_middle_A": {"V": -0.04}, "moment_within_spheres_of_topmost_atoms_μB": {"V": 2.25}, "their_moment_within_spheres_in_the_crystal_μB": {"V": 1.13}}, "structure": {"cell": {"a": 3.724, "c": 14.387}, "sites": [["Hf", "4e", 0, 0, 0.1769], ["V", "4c", 0, 0.5, 0], ["Ge", "4e", 0, 0, 0.3709]], "relaxed_in": "r²SCAN", "starting_structure": "a calculated one from the Materials Project", "slab": {"atoms": 36, "thickness_A": 10.8, "surface_cell": {"a": 3.72, "b": 14.86, "gamma": 90.0}}}, "ground_state": {"method": "r²SCAN", "program": "dft", "energy_above_hull_meV_per_atom": 0, "magnetic_order": "antiferromagnetic"}, "notes_on_the_results": {"notes": ["The cut breaks 14.5 Hf–Ge (2.72 Å), 14.5 Hf–V (3.15 Å), 7.2 Hf–Hf (3.37 Å), 7.2 V–Ge (2.63 Å) and 7.2 V–V (2.63 Å) bonds per nm², for the two new faces together.", "Another cut of this face gives 2.62 J/m², as the mean of its two sides.", "Another cut of this face gives 2.61 J/m², as the mean of its two sides.", "The remaining notes are on the crystal's structure and ground state.", "Only some starts reach its moments, and DFT often gives such a metal moments that the real one lacks, so this one's may not be real."]}, "run_times": {"this_property": ["The learned potential PET-OMat, first guess at the structure, which DFT may not use (12 atoms): 14 s on 4 vCPUs (AMD EPYC).", "The learned potential PET-OMat, screening and relaxations of candidate slabs, 3 runs (at most 96 atoms): from 70 s (1 face) to 3.4 min (12 faces) on 16 vCPUs (AMD EPYC), summing to 5.8 min.", "r²SCAN relaxation in a fixed cell, 7 runs (spin-polarised, cell with vacuum): from 27 s (12 atoms, 100 k-points, 4 steps) to 9.0 min (48 atoms, 20 k-points, 6 steps) on 16 vCPUs (AMD EPYC), summing to 38 min.", "r²SCAN single point, 9 runs (spin-polarised): from 34 s (12 atoms, 1,125 k-points) to 6.4 min (48 atoms, 45 k-points, cell with vacuum) on 16 vCPUs (AMD EPYC), summing to 28 min.", "Together these used 19 vCPU-hours.", "These runs were for 6 cuts of its faces together."]}}